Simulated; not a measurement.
{"formula": "B6As", "space_group": "R-3m", "property": "surface energy and band edges", "of": {"face": "(0 1 -1 2)", "termination": "3 B, with As at 0.57 Å beneath it as cut"}, "method": {"name": "r²SCAN on a slab, with HSE06 for the band edges that are marked so", "program": "dft", "known_error": "In our tests on ten faces, ionisation energies were on average 0.4 eV off in HSE06 and 0.8 in r²SCAN, and up to 1.1 and 1.7 too low (MgO), and seven faces' affinities 0.3 and 0.4 eV off on average, and up to 0.9 and 1.2; the surface energy is untested."}, "notes": ["The band edges are the crystal's own, and leave out the face's states in the gap.", "The cut breaks 6.1 B–As (2.00 Å) and 6.1 B–B (1.77 Å) bonds per nm², for the two new faces together.", "The slab is bare and stoichiometric. A learned potential (PET-OMat) chose its cut and starting positions, from which r²SCAN relaxed it, with its middle held. A reconstruction may have been missed.", "The remaining notes are on the crystal's structure and ground state.", "The gap in r²SCAN is typically 20 to 30% too narrow, by our tests."], "values": {"surface_energy_J_per_m2": 2.36, "ionisation_energy_eV": 6.23, "electron_affinity_eV": 3.35, "ionisation_energy_hse06_eV": 6.45, "electron_affinity_hse06_eV": 3.05, "gap_at_face_eV": 2.12, "filled_surface_states_above_valence_top_eV": 0.55, "empty_surface_states_below_conduction_bottom_eV": 0.21, "tensile_surface_stress_averaged_over_directions_N_per_m": -0.8, "outer_atoms_move_out_from_slab_middle_A": {"B": -0.18}}, "structure": {"cell": {"a": 6.132, "c": 11.896}, "sites": [["B", "18h", 0.1033, 0.8967, 0.3816], ["B", "18h", 0.1503, 0.8497, 0.5279], ["As", "6c", 0, 0, 0.1004]], "relaxed_in": "r²SCAN", "starting_structure": "a calculated one from the Materials Project", "slab": {"atoms": 70, "thickness_A": 19.8, "surface_cell": {"a": 5.32, "b": 6.13, "gamma": 90.0}}}, "ground_state": {"method": "r²SCAN", "program": "dft", "energy_above_hull_meV_per_atom": 0, "magnetic_order": "none"}, "run_times": {"this_property": ["The learned potential PET-OMat, first guess at the structure, which DFT may not use (14 atoms): 12 s on 4 vCPUs (Intel Xeon).", "The learned potential PET-OMat, screening and relaxations of candidate slabs, 3 runs (at most 128 atoms): from 2.1 min (1 face) to 6.5 min (12 faces) on 16 vCPUs, summing to 11 min.", "r²SCAN relaxation in a fixed cell, 2 runs (cell with vacuum): 21 s (42 atoms, 12 k-points, 6 steps) and 91 s (84 atoms, 6 k-points, 11 steps) on 4 vCPUs (AMD EPYC).", "r²SCAN relaxation in a fixed cell, 4 runs (cell with vacuum): from 10 s (42 atoms, 9 k-points, 6 steps) to 49 s (140 atoms, 6 k-points, 5 steps) on 16 vCPUs (AMD EPYC), summing to 1.7 min.", "r²SCAN single point, 7 runs (cell with vacuum): from 11 s (70 atoms, 16 k-points) to 82 s (140 atoms, 12 k-points) on 16 vCPUs (AMD EPYC), summing to 3.8 min.", "r²SCAN single point, 8 runs: from 9 s (14 atoms, 112 k-points) to 33 s (14 atoms, 1,377 k-points) on 4 vCPUs, summing to 2.2 min.", "r²SCAN single point with band energies, 3 runs (cell with vacuum): from 19 s (70 atoms, 16 k-points, bands at 7 k-points) to 2.2 min (140 atoms, 12 k-points, bands at 16 k-points) on 16 vCPUs (AMD EPYC), summing to 3.3 min.", "r²SCAN single point with band energies, 2 runs (14 atoms, bands at 1 k-point): 6 s (80 k-points) and 6 s (4×4×4 k-mesh) on 4 vCPUs (AMD EPYC).", "HSE06 single point with band energies (14 atoms, 80 k-points, bands at 5 k-points): 20 s on 16 vCPUs (Intel Xeon).", "HSE06 single point, 3 runs (cell with vacuum): from 43 s (42 atoms, 4 k-points) to 20 min (84 atoms, 4 k-points) on 16 vCPUs (AMD EPYC), summing to 23 min.", "Together these used 12 vCPU-hours.", "These runs were for 4 cuts of its faces together."]}}